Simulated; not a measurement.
{"formula": "RbGd3F10", "space_group": "P6_3mc", "property": "Mössbauer parameters", "of": {"nucleus": "155Gd"}, "method": {"name": "r²SCAN", "program": "dft", "known_error": "In our tests its isomer shifts missed 17 measured ones by 0.02 mm/s on average, of a range of 0.7."}, "notes": ["The parameters are for atoms at rest. Velocities are for the γ ray of 86.5 keV. The coupling is eQVzz, for the ground level's tabulated quadrupole moment Q of +1270 mb (Stone, IAEA, INDC(NDS)-0833, 2021). A site's number counts its element's sites in the structure's order.", "The isomer shift is against a source in SmPd₃, from the density at the nucleus by a straight line that is fitted to the measured shifts of 17 sites. Thirteen of those sites are in closely related silicides, and none is in an oxide. In our tests on three metals, Vzz was 0.4 to 1.6 times the measured one.", "Spin–orbit coupling is left out, which can move the gradients at and beside Gd. In our tests it moved some heavy elements' by next to nothing, and Bi's in Bi₂Se₃ by over half.", "The gradients are those of the magnetic state, whose order, uneven filling of the orbitals or slight distortion can give a site a gradient or an asymmetry that the structure's symmetry forbids.", "The remaining notes are on the crystal's structure and ground state.", "The gap of a halide in r²SCAN is typically 25 to 35% too narrow, by our tests.", "r²SCAN can choose the wrong magnetic order, or give one to a crystal that really has none."], "caution": "The crystal's structure or ground state is in some doubt; see the notes after the results.", "values": {"sites": {"Gd1": {"isomer_shift_mm_per_s": 0.6, "quadrupole_coupling_mm_per_s": 3.71, "Vzz_1e21_V_per_m2": 8.43, "asymmetry": 0.06, "Vzz_axis": "at 59° to its shortest bond (to F)"}, "Gd2": {"isomer_shift_mm_per_s": 0.6, "quadrupole_coupling_mm_per_s": 3.41, "Vzz_1e21_V_per_m2": 7.75, "asymmetry": 0.09, "Vzz_axis": "at 59° to its shortest bond (to F)"}}, "mean_isomer_shift_mm_per_s": 0.6}, "structure": {"cell": {"a": 8.334, "c": 13.619}, "sites": [["Rb", "2a", 0, 0, 0], ["Rb", "2b", "1/3", "2/3", 0.2528], ["Gd", "6c", 0.1741, 0.8259, 0.7466], ["Gd", "6c", 0.4939, 0.5061, 0.507], ["F", "2b", "1/3", "2/3", 0.4617], ["F", "2b", "1/3", "2/3", 0.7956], ["F", "6c", 0.1103, 0.8897, 0.2133], ["F", "6c", 0.1842, 0.8158, 0.5709], ["F", "6c", 0.222, 0.778, 0.0442], ["F", "6c", 0.4807, 0.5193, 0.682], ["F", "12d", 0.0028, 0.3373, 0.8767]], "relaxed_in": "r²SCAN", "starting_structure": "a measured one from the Crystallography Open Database"}, "ground_state": {"method": "r²SCAN", "program": "dft", "energy_above_hull_meV_per_atom": 0, "magnetic_order": "antiferromagnetic", "kind_of_order_is_decided_in_this_method": false}, "notes_on_the_results": {"notes": ["No hyperfine field is given, since in our tests at Eu and Gd its contact part was 3 to 8 times the whole measured field.", "The remaining notes are on the crystal's structure and ground state.", "The magnetic order is undecided, since the lowest states are too close to rank with confidence."]}, "run_times": {"this_property": ["r²SCAN single point with electric field gradients (56 atoms, 75 k-points, spin-polarised): 14 min on 16 vCPUs (Intel Xeon)."]}}